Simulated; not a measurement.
{"material": "amorphous Si₈₂Mg₁₈ oxynitride with 66% N", "family": "silicate glasses and oxynitrides", "design": {"base": "Si", "second": "Mg", "second_percent": 18, "third": null, "third_percent": 0, "fourth": null, "fourth_percent": 0, "nitrogen": 66}, "nominal_atomic_percent": {"Mg": 7.6, "N": 38.13, "O": 19.64, "Si": 34.62}, "method": "One cell of this glass, which learned potentials quenched from the melt and DFT then relaxed. One cell's values scatter about the glass's. Springs kept the hot anions from pairing. So fast a quench leaves more disorder than a real glass has, and the composition may really crystallise or unmix. VASP then calculated the cells in r²SCAN+rVV10 at one k-point, without spin. A cell counts as relaxed if no force is over 0.15 eV/Å. A learned potential proposes how the ions follow a strain or a field, and directions in which it slides are pinned. That can leave one cell's modulus a fifth too high. The moduli are Voigt's averages, an upper bound. Neighbours are counted within 1.32 times the cation's usual distance to its three nearest anions, and their means are over the cations. The mean bond length averages each kind of bond's median. The formation energy is from the elements' crystals and molecules, whose runs had their own cutoff and k-meshes, with no correction. The electrons' responses are plain r²SCAN's. The spectrum is of independent electrons on a finer mesh, with the empty bands raised by HSE06's shift. Tauc's line is fitted where α is 30,000 to 200,000 per cm, and no gap is given where it ends well below the cells' lowest transitions. The index is at 633 nm, from ε∞ in a finite field, with that spectrum's dispersion.", "check_against_measurements": {"summary": "Against measurements on dense films and bulk glasses of oxides and oxynitrides, this method's mean error, and its root-mean-square error in a change, were: density 1% low and 5% (45 cases); Young's modulus 18% low and 21% (29 cases); index 1% high and 3% (34 cases); dielectric constant κ 3% low and 37% (76 cases); Tauc gap 13% low and 23% (31 cases, and 1 with no value). Over amorphous materials of all sorts, they were 1% high and 2% for 50 bond lengths, and 1% high and 13% for 53 coordination numbers. No formation energy or thermal conductivity was compared.", "properties": {"density": {"bar": "met", "least_change_taken_as_resolved": "12%"}, "Young's modulus": {"bar": "missed, with an error in a change of 21% (23% among films), against a bar of 11% and 64% for predicting no change", "least_change_taken_as_resolved": "26%"}, "refractive index": {"bar": "missed, with an error in a change of 4.1% among films, against a bar of 3.5% and 19% for predicting no change", "least_change_taken_as_resolved": "7%"}, "dielectric constant κ": {"bar": "missed, with an error in a change of 37% (45% among films), against a bar of 15% and 90% for predicting no change", "least_change_taken_as_resolved": "45%"}, "Tauc gap": {"bar": "missed, with an error in a change of 23%, against a bar of 9% and 39% for predicting no change", "least_change_taken_as_resolved": "26%"}, "mean bond length": {"bar": "missed, with an error in a change of 2.7% among films, against a bar of 2% and 22% for predicting no change", "least_change_taken_as_resolved": "4%"}, "mean coordination number": {"bar": "missed, with an error in a change of 13% (15% among films), against a bar of 10% and 69% for predicting no change", "least_change_taken_as_resolved": "17%"}}}, "atoms_in_the_cell": {"Mg": 8, "N": 38, "O": 19, "Si": 34}, "density_g_per_cm3": 2.826, "youngs_modulus_gpa": 177.979, "mean_coordination": 4.19, "mean_bond_length_angstrom": 1.796, "formation_energy_ev_per_atom": -1.656, "static_dielectric_constant": 8.262, "refractive_index": 1.853, "tauc_gap_ev": 4.961, "bulk_modulus_gpa": 117.17, "shear_modulus_gpa": 71.372, "electronic_dielectric_constant": 3.352, "hse06_gap_between_levels_at_gamma_ev": 4.432, "failures": [], "structure_from_the_learned_potential": {"cubic_cell_side_angstrom": 10.546, "positions_angstrom": {"Mg": [[9.17, 0.519, 7.937], [0.676, 3.966, 1.02], [2.766, 9.756, 1.564], [7.432, 0.04, 5.284], [1.191, 1.263, 10.398], [1.8, 7.104, 1.651], [3.437, 8.649, 9.451], [0.031, 2.732, 5.762]], "N": [[8.295, 5.918, 3.479], [0.836, 9.295, 1.045], [6.712, 3.995, 3.429], [5.253, 1.342, 2.904], [9.779, 5.198, 6.212], [6.846, 9.019, 4.115], [0.313, 2.279, 3.889], [1.294, 9.496, 5.726], [7.476, 6.709, 5.938], [1.358, 6.825, 6.215], [6.004, 9.047, 6.58], [2.659, 1.597, 8.634], [0.859, 5.735, 8.566], [9.163, 3.722, 1.576], [8.107, 1.523, 4.037], [9.269, 2.583, 7.279], [0.533, 6.602, 3.143], [10.255, 10.195, 3.624], [2.595, 0.28, 3.252], [5.642, 8.184, 9.218], [5.4, 1.317, 10.301], [4.389, 3.819, 6.403], [2.868, 7.903, 4.059], [3.04, 2.546, 4.311], [9.637, 7.891, 4.915], [7.255, 0.159, 8.462], [1.214, 8.444, 8.608], [8.84, 8.416, 2.181], [0.501, 3.079, 9.487], [2.756, 5.351, 4.582], [3.151, 4.173, 8.968], [9.542, 0.903, 1.608], [5.86, 2.717, 8.07], [7.186, 4.144, 6.001], [1.632, 3.775, 6.687], [5.486, 6.509, 4.693], [3.912, 10.414, 5.263], [8.268, 2.242, 9.843]], "O": [[3.354, 8.565, 7.125], [5.26, 5.986, 0.203], [6.678, 10.053, 1.481], [5.866, 1.865, 5.211], [9.426, 7.482, 7.593], [3.574, 8.033, 0.987], [7.079, 2.101, 1.607], [10.393, 0.062, 9.424], [1.757, 2.331, 1.595], [9.887, 7.801, 10.071], [4.653, 10.426, 8.145], [1.789, 5.563, 0.466], [4.038, 6.051, 2.439], [9.237, 10.277, 6.165], [8.662, 4.609, 8.58], [3.434, 6.727, 9.141], [5.509, 5.411, 8.265], [6.15, 7.631, 1.935], [3.188, 10.394, 10.369]], "Si": [[1.599, 6.672, 4.473], [6.738, 1.642, 9.152], [6.432, 7.89, 5.291], [5.926, 0.936, 1.375], [5.93, 3.049, 6.343], [1.798, 1.935, 3.192], [3.956, 0.893, 9.376], [7.138, 8.802, 2.481], [1.732, 8.359, 6.952], [1.926, 3.062, 8.425], [9.472, 7.196, 3.33], [2.329, 5.564, 9.494], [0.304, 9.173, 9.961], [3.969, 6.444, 4.016], [8.602, 2.194, 0.973], [9.425, 3.155, 8.922], [4.638, 4.039, 8.103], [10.515, 7.171, 8.728], [0.824, 5.334, 6.894], [6.258, 9.394, 8.283], [4.028, 1.132, 4.074], [2.56, 9.591, 4.523], [2.995, 3.864, 5.433], [8.119, 4.497, 2.618], [4.811, 6.997, 1.379], [4.437, 9.688, 6.642], [9.616, 1.253, 3.375], [5.149, 6.611, 9.26], [10.195, 9.475, 5.141], [9.103, 6.845, 6.13], [6.658, 2.257, 3.593], [8.57, 4.163, 6.972], [6.946, 5.435, 4.751], [9.976, 9.74, 1.997]]}}, "structure_relaxed_by_dft": {"cubic_cell_side_angstrom": 10.528, "positions_angstrom": {"Mg": [[9.177, 0.513, 7.929], [0.694, 3.959, 1.026], [2.788, 9.752, 1.582], [7.411, 0.014, 5.274], [1.214, 1.273, 10.373], [1.757, 7.134, 1.613], [3.479, 8.642, 9.45], [0.02, 2.768, 5.735]], "N": [[8.284, 5.907, 3.466], [0.85, 9.259, 1.07], [6.707, 3.993, 3.392], [5.232, 1.34, 2.873], [9.757, 5.183, 6.2], [6.795, 9.001, 4.088], [0.311, 2.294, 3.873], [1.293, 9.486, 5.74], [7.461, 6.685, 5.907], [1.35, 6.819, 6.21], [6.018, 9.045, 6.568], [2.64, 1.587, 8.602], [0.856, 5.722, 8.563], [9.153, 3.713, 1.558], [8.079, 1.519, 4.053], [9.258, 2.582, 7.268], [0.527, 6.602, 3.121], [10.239, 10.185, 3.635], [2.596, 0.298, 3.274], [5.643, 8.164, 9.212], [5.384, 1.329, 10.269], [4.37, 3.827, 6.388], [2.86, 7.899, 4.064], [3.041, 2.563, 4.304], [9.628, 7.869, 4.91], [7.261, 0.153, 8.469], [1.218, 8.419, 8.61], [8.818, 8.41, 2.18], [0.499, 3.08, 9.477], [2.733, 5.355, 4.579], [3.151, 4.165, 8.95], [9.521, 0.896, 1.617], [5.848, 2.696, 8.026], [7.171, 4.116, 5.957], [1.627, 3.772, 6.676], [5.466, 6.493, 4.69], [3.908, 10.41, 5.277], [8.248, 2.241, 9.828]], "O": [[3.366, 8.537, 7.117], [5.246, 5.944, 0.195], [6.639, 10.016, 1.451], [5.766, 1.874, 5.144], [9.393, 7.467, 7.593], [3.584, 8.017, 0.991], [7.076, 2.078, 1.614], [10.382, 0.058, 9.435], [1.764, 2.321, 1.585], [9.867, 7.779, 10.076], [4.643, 10.408, 8.142], [1.793, 5.563, 0.474], [4.036, 6.019, 2.442], [9.198, 10.232, 6.172], [8.621, 4.601, 8.564], [3.438, 6.723, 9.126], [5.521, 5.397, 8.24], [6.163, 7.573, 1.918], [3.178, 10.382, 10.358]], "Si": [[1.576, 6.68, 4.463], [6.728, 1.639, 9.126], [6.415, 7.871, 5.276], [5.899, 0.929, 1.354], [5.894, 3.047, 6.303], [1.808, 1.937, 3.19], [3.941, 0.9, 9.355], [7.117, 8.776, 2.458], [1.74, 8.339, 6.953], [1.914, 3.058, 8.406], [9.453, 7.189, 3.32], [2.333, 5.554, 9.482], [0.322, 9.148, 9.966], [3.95, 6.436, 4.011], [8.599, 2.184, 0.966], [9.406, 3.154, 8.911], [4.633, 4.034, 8.084], [10.487, 7.15, 8.725], [0.818, 5.327, 6.89], [6.276, 9.366, 8.278], [4.066, 1.169, 4.117], [2.558, 9.59, 4.532], [2.975, 3.874, 5.423], [8.116, 4.499, 2.592], [4.807, 6.956, 1.377], [4.442, 9.67, 6.639], [9.594, 1.257, 3.386], [5.157, 6.59, 9.239], [10.181, 9.457, 5.15], [9.085, 6.828, 6.123], [6.649, 2.25, 3.531], [8.542, 4.151, 6.952], [6.933, 5.418, 4.717], [9.963, 9.727, 2.007]]}}, "run_times": ["melt and quench on the learned potential PET-MAD-S 1.6 (with VASP's single points, to correct its pressure), 5 runs (99 to 100 atoms): 4,943 to 6,001 s each on 4 vCPUs (AMD EPYC).", "r²SCAN+rVV10 relaxation in VASP, 6 runs (99 to 100 atoms): 221 to 415 s each on 16 vCPUs (AMD EPYC, Intel Xeon).", "r²SCAN response to a field in VASP, 4 runs (99 to 100 atoms): 470 to 863 s each on 16 vCPUs (AMD EPYC, Intel Xeon).", "r²SCAN+rVV10 force constants in VASP, 4 runs (99 to 100 atoms): 440 to 625 s each on 16 vCPUs (AMD EPYC, Intel Xeon).", "r²SCAN+rVV10 elastic constants in VASP, 6 runs (99 to 100 atoms): 422 to 994 s each on 16 vCPUs (AMD EPYC, Intel Xeon).", "HSE06 levels in VASP, 4 runs (99 to 100 atoms): 86 to 169 s each on 16 vCPUs (AMD EPYC, Intel Xeon).", "r²SCAN optical spectrum in VASP, 4 runs (99 to 100 atoms): 332 to 573 s each on 16 vCPUs (AMD EPYC, Intel Xeon).", "melt and quench on the learned potential PET-MAD-S 1.6 (100 atoms): 3,911 s on 4 vCPUs (Intel Xeon)."]}